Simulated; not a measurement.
{"material": "amorphous Y₂O₃ on GaN", "family": "amorphous insulators on GaN and silicon carbide", "design": {"channel": "GaN", "host": "Y", "guest": null, "share": 0.1, "nitrogen": 0}, "what": "one periodic stack of amorphous Y₂O₃ and GaN(0001), with two interfaces", "formula": "Ga120Y42H18N120O72", "method": "Quenched from the melt with the learned potential PET-MAD, and partly relaxed in r²SCAN with the channel's inner planes held. The barriers use this stack's line-up, HSE06 edges for the channel, and dielectric-dependent PBE0 edges for the vibrating glass. The channel is two mirrored halves, whose backs are capped with hydrogen and face each other across a gap.", "check_against_measurements": {"summary": "Barriers for holes were compared with 18 photoemission values from three groups, mostly of simple oxides on GaN. A change of insulator within one group's values was 0.63 eV off, against 1.03 eV for predicting no change, but among the metal oxides alone it was hardly better than predicting no change. Barriers for electrons failed the same check (1.6 eV off, no better than no change), and oxynitrides, the interface's own dipole and the other properties are unchecked.", "properties": {"barrier for holes": {"bar": "missed, with an error in a change of 0.63 eV, where 0.5 was allowed and predicting no change gives 1.03", "least_change_taken_as_resolved": "0.65 eV"}}, "failed": {"barrier for electrons": "an error in a change of 1.63 eV, against a bar of 0.50 and 1.60 for predicting no change"}}, "caveats": ["The hybrid's gaps of these glasses can miss those of real films by about 2 eV either way. Silica's is 9.9 eV against a measured 8.9 (Afanas'ev and Stesmans, 2000), and MgO's barriers on GaN are 2.3 eV for holes and 0.1 for electrons, against a measured 1.2 and 2.8 (Supardan and colleagues, 2019)."], "caution": "Some of these results are doubtful; see the notes after them.", "quench_ps": 13.8, "barriers_ev": {"electrons": 0.767, "holes": 1.539}, "r2scan_gap_at_one_k_point_ev": 2.367, "largest_force_left_ev_angstrom": 0.128, "structure_from_learned_potential": {"lattice_angstrom": [[9.567, 5.524, 0.0], [-9.567, 5.524, 0.0], [0.0, 0.0, 48.679]], "sites_fractional": [["Ga", 0.9976, 0.4992, 0.575], ["Ga", 0.1769, 0.8384, 0.5783], ["Ga", 0.0041, 0.9961, 0.5753], ["Ga", 0.1624, 0.3287, 0.5781], ["Ga", 0.328, 0.6608, 0.5767], ["Ga", 0.3347, 0.17, 0.5763], ["Ga", 0.5049, 0.5032, 0.5762], ["Ga", 0.6665, 0.8346, 0.5769], ["Ga", 0.5014, 0.0002, 0.577], ["Ga", 0.6678, 0.3328, 0.5777], ["Ga", 0.8381, 0.6662, 0.5767], ["Ga", 0.8372, 0.1629, 0.575], ["N", 0.1664, 0.668, 0.5633], ["N", 0.3384, 0.0046, 0.5633], ["N", 0.167, 0.1673, 0.5631], ["N", 0.3317, 0.4953, 0.5642], ["N", 0.4968, 0.8306, 0.5638], ["N", 0.5037, 0.3355, 0.5634], ["N", 0.672, 0.6699, 0.5636], ["N", 0.8355, 0.9953, 0.5627], ["N", 0.6691, 0.1659, 0.5638], ["N", 0.8302, 0.4984, 0.5628], ["N", 0.0058, 0.83, 0.5635], ["N", 0.0014, 0.3325, 0.5629], ["Ga", 0.1669, 0.6677, 0.5233], ["Ga", 0.3337, 0.0003, 0.5233], ["Ga", 0.1669, 0.1673, 0.5232], ["Ga", 0.3328, 0.499, 0.5236], ["Ga", 0.4995, 0.833, 0.5235], ["Ga", 0.5009, 0.3336, 0.5234], ["Ga", 0.6678, 0.6674, 0.5234], ["Ga", 0.8335, 0.9988, 0.5229], ["Ga", 0.6666, 0.1667, 0.5234], ["Ga", 0.8323, 0.4997, 0.523], ["Ga", 0.001, 0.8324, 0.5234], ["Ga", 0.0008, 0.3332, 0.523], ["N", 0.0, 0.5, 0.5099], ["N", 0.1667, 0.8333, 0.5099], ["N", 0.0, 0.0, 0.5099], ["N", 0.1667, 0.3333, 0.5099], ["N", 0.3333, 0.6667, 0.5099], ["N", 0.3333, 0.1667, 0.5099], ["N", 0.5, 0.5, 0.5099], ["N", 0.6667, 0.8333, 0.5099], ["N", 0.5, 0.0, 0.5099], ["N", 0.6667, 0.3333, 0.5099], ["N", 0.8333, 0.6667, 0.5099], ["N", 0.8333, 0.1667, 0.5099], ["Ga", 0.0, 0.5, 0.4697], ["Ga", 0.1667, 0.8333, 0.4697], ["Ga", 0.0, 0.0, 0.4697], ["Ga", 0.1667, 0.3333, 0.4697], ["Ga", 0.3333, 0.6667, 0.4697], ["Ga", 0.3333, 0.1667, 0.4697], ["Ga", 0.5, 0.5, 0.4697], ["Ga", 0.6667, 0.8333, 0.4697], ["Ga", 0.5, 0.0, 0.4697], ["Ga", 0.6667, 0.3333, 0.4697], ["Ga", 0.8333, 0.6667, 0.4697], ["Ga", 0.8333, 0.1667, 0.4697], ["N", 0.1667, 0.6667, 0.4565], ["N", 0.3333, 1.0, 0.4565], ["N", 0.1667, 0.1667, 0.4565], ["N", 0.3333, 0.5, 0.4565], ["N", 0.5, 0.8333, 0.4565], ["N", 0.5, 0.3333, 0.4565], ["N", 0.6667, 0.6667, 0.4565], ["N", 0.8333, 1.0, 0.4565], ["N", 0.6667, 0.1667, 0.4565], ["N", 0.8333, 0.5, 0.4565], ["N", 0.0, 0.8333, 0.4565], ["N", 1.0, 0.3333, 0.4565], ["Ga", 0.1667, 0.6667, 0.4163], ["Ga", 0.3333, 1.0, 0.4163], ["Ga", 0.1667, 0.1667, 0.4163], ["Ga", 0.3333, 0.5, 0.4163], ["Ga", 0.5, 0.8333, 0.4163], ["Ga", 0.5, 0.3333, 0.4163], ["Ga", 0.6667, 0.6667, 0.4163], ["Ga", 0.8333, 1.0, 0.4163], ["Ga", 0.6667, 0.1667, 0.4163], ["Ga", 0.8333, 0.5, 0.4163], ["Ga", 0.0, 0.8333, 0.4163], ["Ga", 1.0, 0.3333, 0.4163], ["N", 0.0, 0.5, 0.4032], ["N", 0.1667, 0.8333, 0.4032], ["N", 0.0, 0.0, 0.4032], ["N", 0.1667, 0.3333, 0.4032], ["N", 0.3333, 0.6667, 0.4032], ["N", 0.3333, 0.1667, 0.4032], ["N", 0.5, 0.5, 0.4032], ["N", 0.6667, 0.8333, 0.4032], ["N", 0.5, 0.0, 0.4032], ["N", 0.6667, 0.3333, 0.4032], ["N", 0.8333, 0.6667, 0.4032], ["N", 0.8333, 0.1667, 0.4032], ["Ga", 0.0, 0.5, 0.363], ["Ga", 0.1667, 0.8333, 0.363], ["Ga", 0.0, 0.0, 0.363], ["Ga", 0.1667, 0.3333, 0.363], ["Ga", 0.3333, 0.6667, 0.363], ["Ga", 0.3333, 0.1667, 0.363], ["Ga", 0.5, 0.5, 0.363], ["Ga", 0.6667, 0.8333, 0.363], ["Ga", 0.5, 0.0, 0.363], ["Ga", 0.6667, 0.3333, 0.363], ["Ga", 0.8333, 0.6667, 0.363], ["Ga", 0.8333, 0.1667, 0.363], ["N", 0.1667, 0.6667, 0.3498], ["N", 0.3333, 1.0, 0.3498], ["N", 0.1667, 0.1667, 0.3498], ["N", 0.3333, 0.5, 0.3498], ["N", 0.5, 0.8333, 0.3498], ["N", 0.5, 0.3333, 0.3498], ["N", 0.6667, 0.6667, 0.3498], ["N", 0.8333, 1.0, 0.3498], ["N", 0.6667, 0.1667, 0.3498], ["N", 0.8333, 0.5, 0.3498], ["N", 0.0, 0.8333, 0.3498], ["N", 1.0, 0.3333, 0.3498], ["H", 0.3333, 1.0, 0.3289], ["H", 0.1667, 0.1667, 0.3289], ["H", 0.3333, 0.5, 0.3289], ["H", 0.5, 0.8333, 0.3289], ["H", 0.6667, 0.6667, 0.3289], ["H", 0.6667, 0.1667, 0.3289], ["H", 0.8333, 0.5, 0.3289], ["H", 0.0, 0.8333, 0.3289], ["H", 1.0, 0.3333, 0.3289], ["Ga", 0.0041, 0.4989, 0.9982], ["Ga", 0.1655, 0.8287, 0.9989], ["Ga", 0.0038, 0.9986, 0.9983], ["Ga", 0.1698, 0.332, 0.9992], ["Ga", 0.3364, 0.6684, 0.0011], ["Ga", 0.3335, 0.1645, 0.0008], ["Ga", 0.5026, 0.5045, 0.9996], ["Ga", 0.6663, 0.837, 0.9984], ["Ga", 0.5017, 0.0032, 0.9987], ["Ga", 0.6692, 0.3353, 0.0082], ["Ga", 0.8337, 0.6702, 0.0], ["Ga", 0.8389, 0.1675, 0.9995], ["N", 0.1664, 0.6643, 0.0132], ["N", 0.3335, 0.9971, 0.0129], ["N", 0.168, 0.1663, 0.0133], ["N", 0.3349, 0.4991, 0.0132], ["N", 0.5021, 0.8379, 0.0133], ["N", 0.5013, 0.3352, 0.0136], ["N", 0.6675, 0.6704, 0.0132], ["N", 0.8362, 0.9996, 0.0122], ["N", 0.6706, 0.1679, 0.0133], ["N", 0.8379, 0.5024, 0.0128], ["N", 0.0015, 0.8334, 0.0132], ["N", 0.0032, 0.3344, 0.0129], ["Ga", 0.1667, 0.6667, 0.053], ["Ga", 0.3331, 0.9987, 0.0529], ["Ga", 0.1659, 0.1664, 0.0531], ["Ga", 0.3331, 0.4996, 0.0531], ["Ga", 0.5007, 0.8339, 0.053], ["Ga", 0.498, 0.3337, 0.0542], ["Ga", 0.6668, 0.6677, 0.0529], ["Ga", 0.8339, 0.9992, 0.0525], ["Ga", 0.667, 0.1641, 0.054], ["Ga", 0.8369, 0.503, 0.0539], ["Ga", 0.001, 0.8344, 0.0529], ["Ga", 0.0008, 0.3338, 0.0528], ["N", 0.0, 0.5, 0.0665], ["N", 0.1667, 0.8333, 0.0665], ["N", 0.0, 0.0, 0.0665], ["N", 0.1667, 0.3333, 0.0665], ["N", 0.3333, 0.6667, 0.0665], ["N", 0.3333, 0.1667, 0.0665], ["N", 0.5, 0.5, 0.0665], ["N", 0.6667, 0.8333, 0.0665], ["N", 0.5, 0.0, 0.0665], ["N", 0.6667, 0.3333, 0.0665], ["N", 0.8333, 0.6667, 0.0665], ["N", 0.8333, 0.1667, 0.0665], ["Ga", 0.0, 0.5, 0.1067], ["Ga", 0.1667, 0.8333, 0.1067], ["Ga", 0.0, 0.0, 0.1067], ["Ga", 0.1667, 0.3333, 0.1067], ["Ga", 0.3333, 0.6667, 0.1067], ["Ga", 0.3333, 0.1667, 0.1067], ["Ga", 0.5, 0.5, 0.1067], ["Ga", 0.6667, 0.8333, 0.1067], ["Ga", 0.5, 0.0, 0.1067], ["Ga", 0.6667, 0.3333, 0.1067], ["Ga", 0.8333, 0.6667, 0.1067], ["Ga", 0.8333, 0.1667, 0.1067], ["N", 0.1667, 0.6667, 0.1199], ["N", 0.3333, 1.0, 0.1199], ["N", 0.1667, 0.1667, 0.1199], ["N", 0.3333, 0.5, 0.1199], ["N", 0.5, 0.8333, 0.1199], ["N", 0.5, 0.3333, 0.1199], ["N", 0.6667, 0.6667, 0.1199], ["N", 0.8333, 1.0, 0.1199], ["N", 0.6667, 0.1667, 0.1199], ["N", 0.8333, 0.5, 0.1199], ["N", 0.0, 0.8333, 0.1199], ["N", 1.0, 0.3333, 0.1199], ["Ga", 0.1667, 0.6667, 0.1601], ["Ga", 0.3333, 1.0, 0.1601], ["Ga", 0.1667, 0.1667, 0.1601], ["Ga", 0.3333, 0.5, 0.1601], ["Ga", 0.5, 0.8333, 0.1601], ["Ga", 0.5, 0.3333, 0.1601], ["Ga", 0.6667, 0.6667, 0.1601], ["Ga", 0.8333, 1.0, 0.1601], ["Ga", 0.6667, 0.1667, 0.1601], ["Ga", 0.8333, 0.5, 0.1601], ["Ga", 0.0, 0.8333, 0.1601], ["Ga", 1.0, 0.3333, 0.1601], ["N", 0.0, 0.5, 0.1732], ["N", 0.1667, 0.8333, 0.1732], ["N", 0.0, 0.0, 0.1732], ["N", 0.1667, 0.3333, 0.1732], ["N", 0.3333, 0.6667, 0.1732], ["N", 0.3333, 0.1667, 0.1732], ["N", 0.5, 0.5, 0.1732], ["N", 0.6667, 0.8333, 0.1732], ["N", 0.5, 0.0, 0.1732], ["N", 0.6667, 0.3333, 0.1732], ["N", 0.8333, 0.6667, 0.1732], ["N", 0.8333, 0.1667, 0.1732], ["Ga", 0.0, 0.5, 0.2134], ["Ga", 0.1667, 0.8333, 0.2134], ["Ga", 0.0, 0.0, 0.2134], ["Ga", 0.1667, 0.3333, 0.2134], ["Ga", 0.3333, 0.6667, 0.2134], ["Ga", 0.3333, 0.1667, 0.2134], ["Ga", 0.5, 0.5, 0.2134], ["Ga", 0.6667, 0.8333, 0.2134], ["Ga", 0.5, 0.0, 0.2134], ["Ga", 0.6667, 0.3333, 0.2134], ["Ga", 0.8333, 0.6667, 0.2134], ["Ga", 0.8333, 0.1667, 0.2134], ["N", 0.1667, 0.6667, 0.2266], ["N", 0.3333, 1.0, 0.2266], ["N", 0.1667, 0.1667, 0.2266], ["N", 0.3333, 0.5, 0.2266], ["N", 0.5, 0.8333, 0.2266], ["N", 0.5, 0.3333, 0.2266], ["N", 0.6667, 0.6667, 0.2266], ["N", 0.8333, 1.0, 0.2266], ["N", 0.6667, 0.1667, 0.2266], ["N", 0.8333, 0.5, 0.2266], ["N", 0.0, 0.8333, 0.2266], ["N", 1.0, 0.3333, 0.2266], ["H", 0.3333, 1.0, 0.2475], ["H", 0.1667, 0.1667, 0.2475], ["H", 0.3333, 0.5, 0.2475], ["H", 0.5, 0.8333, 0.2475], ["H", 0.6667, 0.6667, 0.2475], ["H", 0.6667, 0.1667, 0.2475], ["H", 0.8333, 0.5, 0.2475], ["H", 0.0, 0.8333, 0.2475], ["H", 1.0, 0.3333, 0.2475], ["O", 0.671, 0.8363, 0.797], ["Y", 0.2954, 0.5641, 0.8186], ["Y", 0.9718, 0.1004, 0.639], ["O", 0.5262, 0.0278, 0.9614], ["Y", 0.3695, 0.0656, 0.6425], ["O", 0.0109, 0.9278, 0.7993], ["O", 0.5154, 0.5054, 0.9621], ["O", 0.5712, 0.7435, 0.6701], ["O", 0.2133, 0.8725, 0.6158], ["O", 0.8497, 0.1664, 0.903], ["O", 0.6275, 0.0558, 0.8482], ["O", 0.2055, 0.6085, 0.7212], ["O", 0.1895, 0.9584, 0.6741], ["O", 0.5156, 0.8131, 0.7339], ["O", 0.3405, 0.1938, 0.6136], ["O", 0.8402, 0.9186, 0.8579], ["Y", 0.67, 0.6811, 0.9369], ["O", 0.1529, 0.3573, 0.9021], ["Y", 0.9894, 0.3589, 0.8771], ["O", 0.6743, 0.5723, 0.8391], ["Y", 0.3908, 0.1232, 0.7589], ["O", 0.3779, 0.8207, 0.6788], ["O", 0.3445, 0.4196, 0.8476], ["Y", 0.1873, 0.5099, 0.9385], ["Y", 0.7065, 0.1742, 0.6368], ["Y", 0.7, 0.974, 0.8793], ["O", 0.4602, 0.7211, 0.8434], ["Y", 0.2648, 0.3501, 0.7559], ["Y", 0.483, 0.3334, 0.9357], ["O", 0.5191, 0.5213, 0.614], ["O", 0.6865, 0.5216, 0.6676], ["Y", 0.2025, 0.9407, 0.8206], ["O", 0.0838, 0.0691, 0.9042], ["O", 0.2967, 0.1358, 0.8455], ["Y", 0.0042, 0.1618, 0.9357], ["O", 0.3188, 0.9172, 0.732], ["Y", 0.5318, 0.0156, 0.7073], ["O", 0.9591, 0.5164, 0.8941], ["Y", 0.8354, 0.4922, 0.6434], ["O", 0.3889, 0.2538, 0.6705], ["Y", 0.3142, 0.7418, 0.7561], ["O", 0.3, 0.6708, 0.9051], ["O", 0.0268, 0.0097, 0.9606], ["Y", 0.427, 0.6026, 0.8805], ["Y", 0.3973, 0.6111, 0.7001], ["O", 0.5132, 0.4805, 0.9012], ["Y", 0.7477, 0.8532, 0.699], ["O", 0.2907, 0.4927, 0.6648], ["Y", 0.3514, 0.3688, 0.6374], ["O", 0.9004, 0.3307, 0.664], ["O", 0.827, 0.6659, 0.9627], ["Y", 0.483, 0.3602, 0.8265], ["O", 0.3413, 0.3707, 0.7159], ["O", 0.5419, 0.2162, 0.7254], ["O", 0.3294, 0.8939, 0.8503], ["O", 0.1669, 0.3308, 0.9612], ["Y", 0.9464, 0.2524, 0.7046], ["O", 0.0542, 0.1737, 0.6816], ["O", 0.34, 0.6695, 0.9636], ["O", 0.1341, 0.5166, 0.8493], ["Y", 0.5526, 0.4006, 0.7014], ["Y", 0.7122, 0.4909, 0.881], ["O", 0.2791, 0.7328, 0.8001], ["Y", 0.1646, 0.7104, 0.8722], ["O", 0.552, 0.1094, 0.6683], ["O", 0.0084, 0.5008, 0.9599], ["O", 0.6764, 0.3251, 0.616], ["O", 0.8426, 0.1367, 0.6124], ["Y", 0.4978, 0.9049, 0.8184], ["O", 0.0239, 0.9864, 0.6128], ["Y", 0.8067, 0.7911, 0.8231], ["O", 0.5927, 0.6105, 0.7184], ["Y", 0.4738, 0.8395, 0.9356], ["O", 0.1905, 0.1033, 0.7445], ["O", 0.1507, 0.8151, 0.9614], ["O", 0.1218, 0.8213, 0.9063], ["O", 0.649, 0.8322, 0.6147], ["Y", 0.4654, 0.0915, 0.8717], ["Y", 0.7004, 0.1839, 0.9339], ["Y", 0.6842, 0.6872, 0.6392], ["O", 0.5932, 0.7796, 0.9048], ["O", 0.9782, 0.4876, 0.6119], ["Y", 0.2139, 0.1426, 0.6987], ["O", 0.3486, 0.1682, 0.9637], ["Y", 0.4642, 0.8073, 0.6378], ["O", 0.3699, 0.5676, 0.7725], ["Y", 0.1866, 0.77, 0.696], ["O", 0.8233, 0.6888, 0.9061], ["O", 0.1456, 0.3156, 0.6177], ["Y", 0.2583, 0.2409, 0.88], ["Y", 0.1245, 0.4929, 0.6407], ["O", 0.6491, 0.8353, 0.9607], ["O", 0.8499, 0.6666, 0.6161], ["O", 0.7548, 0.0585, 0.703], ["Y", 0.9685, 0.6463, 0.9349], ["O", 0.3645, 0.1618, 0.9056], ["O", 0.4028, 0.306, 0.783], ["Y", 0.0352, 0.8307, 0.6401], ["O", 0.0319, 0.7862, 0.8485], ["O", 0.8473, 0.1745, 0.962], ["Y", 0.6071, 0.7169, 0.7584], ["O", 0.51, 0.0055, 0.6158], ["Y", 0.9817, 0.0223, 0.7629], ["Y", 0.9739, 0.8683, 0.883], ["O", 0.4035, 0.0166, 0.7944], ["O", 0.8733, 0.877, 0.6621], ["O", 0.8225, 0.8588, 0.7408], ["O", 0.5893, 0.3038, 0.8577], ["O", 0.685, 0.3673, 0.9239], ["O", 0.3038, 0.6433, 0.6145], ["Y", 0.1999, 0.0002, 0.9368], ["O", 0.0318, 0.237, 0.747], ["O", 0.5541, 0.02, 0.9055], ["O", 0.0423, 0.6475, 0.6624]]}, "structure_after_r2scan": {"lattice_angstrom": [[9.567, 5.524, 0.0], [-9.567, 5.524, 0.0], [0.0, 0.0, 48.679]], "sites_fractional": [["Ga", 0.9962, 0.4986, 0.5753], ["Ga", 0.1748, 0.838, 0.5779], ["Ga", 0.0027, 0.9964, 0.5753], ["Ga", 0.1611, 0.3292, 0.5779], ["Ga", 0.3285, 0.6627, 0.5773], ["Ga", 0.333, 0.17, 0.5756], ["Ga", 0.5029, 0.5027, 0.576], ["Ga", 0.6643, 0.8353, 0.5771], ["Ga", 0.4998, 0.0007, 0.5756], ["Ga", 0.6659, 0.3319, 0.5775], ["Ga", 0.8359, 0.666, 0.5767], ["Ga", 0.8354, 0.1631, 0.5748], ["N", 0.1656, 0.6676, 0.5636], ["N", 0.3354, 0.0041, 0.5629], ["N", 0.1651, 0.1675, 0.5629], ["N", 0.3304, 0.4965, 0.5643], ["N", 0.4956, 0.8305, 0.5635], ["N", 0.5028, 0.3356, 0.5633], ["N", 0.6703, 0.6704, 0.5638], ["N", 0.834, 0.9955, 0.5628], ["N", 0.6688, 0.1669, 0.5633], ["N", 0.8291, 0.4983, 0.5631], ["N", 0.0039, 0.83, 0.5635], ["N", 0.0, 0.3326, 0.5629], ["Ga", 0.1669, 0.6675, 0.5235], ["Ga", 0.3333, 0.0003, 0.5231], ["Ga", 0.1665, 0.1674, 0.523], ["Ga", 0.3324, 0.4993, 0.5237], ["Ga", 0.4992, 0.8326, 0.5234], ["Ga", 0.5009, 0.3338, 0.5233], ["Ga", 0.6677, 0.6676, 0.5235], ["Ga", 0.8332, 0.9988, 0.5229], ["Ga", 0.6669, 0.1671, 0.5232], ["Ga", 0.8322, 0.4997, 0.5231], ["Ga", 0.0008, 0.8324, 0.5234], ["Ga", 0.0007, 0.3334, 0.523], ["N", 0.0, 0.5, 0.5099], ["N", 0.1667, 0.8333, 0.5099], ["N", 0.0, 0.0, 0.5099], ["N", 0.1667, 0.3333, 0.5099], ["N", 0.3333, 0.6667, 0.5099], ["N", 0.3333, 0.1667, 0.5099], ["N", 0.5, 0.5, 0.5099], ["N", 0.6667, 0.8333, 0.5099], ["N", 0.5, 0.0, 0.5099], ["N", 0.6667, 0.3333, 0.5099], ["N", 0.8333, 0.6667, 0.5099], ["N", 0.8333, 0.1667, 0.5099], ["Ga", 0.0, 0.5, 0.4697], ["Ga", 0.1667, 0.8333, 0.4697], ["Ga", 0.0, 0.0, 0.4697], ["Ga", 0.1667, 0.3333, 0.4697], ["Ga", 0.3333, 0.6667, 0.4697], ["Ga", 0.3333, 0.1667, 0.4697], ["Ga", 0.5, 0.5, 0.4697], ["Ga", 0.6667, 0.8333, 0.4697], ["Ga", 0.5, 0.0, 0.4697], ["Ga", 0.6667, 0.3333, 0.4697], ["Ga", 0.8333, 0.6667, 0.4697], ["Ga", 0.8333, 0.1667, 0.4697], ["N", 0.1667, 0.6667, 0.4565], ["N", 0.3333, 1.0, 0.4565], ["N", 0.1667, 0.1667, 0.4565], ["N", 0.3333, 0.5, 0.4565], ["N", 0.5, 0.8333, 0.4565], ["N", 0.5, 0.3333, 0.4565], ["N", 0.6667, 0.6667, 0.4565], ["N", 0.8333, 1.0, 0.4565], ["N", 0.6667, 0.1667, 0.4565], ["N", 0.8333, 0.5, 0.4565], ["N", 0.0, 0.8333, 0.4565], ["N", 1.0, 0.3333, 0.4565], ["Ga", 0.1667, 0.6667, 0.4163], ["Ga", 0.3333, 1.0, 0.4163], ["Ga", 0.1667, 0.1667, 0.4163], ["Ga", 0.3333, 0.5, 0.4163], ["Ga", 0.5, 0.8333, 0.4163], ["Ga", 0.5, 0.3333, 0.4163], ["Ga", 0.6667, 0.6667, 0.4163], ["Ga", 0.8333, 1.0, 0.4163], ["Ga", 0.6667, 0.1667, 0.4163], ["Ga", 0.8333, 0.5, 0.4163], ["Ga", 0.0, 0.8333, 0.4163], ["Ga", 1.0, 0.3333, 0.4163], ["N", 0.0, 0.5, 0.4032], ["N", 0.1667, 0.8333, 0.4032], ["N", 0.0, 0.0, 0.4032], ["N", 0.1667, 0.3333, 0.4032], ["N", 0.3333, 0.6667, 0.4032], ["N", 0.3333, 0.1667, 0.4032], ["N", 0.5, 0.5, 0.4032], ["N", 0.6667, 0.8333, 0.4032], ["N", 0.5, 0.0, 0.4032], ["N", 0.6667, 0.3333, 0.4032], ["N", 0.8333, 0.6667, 0.4032], ["N", 0.8333, 0.1667, 0.4032], ["Ga", 0.0, 0.5, 0.363], ["Ga", 0.1667, 0.8333, 0.363], ["Ga", 0.0, 0.0, 0.363], ["Ga", 0.1667, 0.3333, 0.363], ["Ga", 0.3333, 0.6667, 0.363], ["Ga", 0.3333, 0.1667, 0.363], ["Ga", 0.5, 0.5, 0.363], ["Ga", 0.6667, 0.8333, 0.363], ["Ga", 0.5, 0.0, 0.363], ["Ga", 0.6667, 0.3333, 0.363], ["Ga", 0.8333, 0.6667, 0.363], ["Ga", 0.8333, 0.1667, 0.363], ["N", 0.1667, 0.6667, 0.3498], ["N", 0.3333, 1.0, 0.3498], ["N", 0.1667, 0.1667, 0.3498], ["N", 0.3333, 0.5, 0.3498], ["N", 0.5, 0.8333, 0.3498], ["N", 0.5, 0.3333, 0.3498], ["N", 0.6667, 0.6667, 0.3498], ["N", 0.8333, 1.0, 0.3498], ["N", 0.6667, 0.1667, 0.3498], ["N", 0.8333, 0.5, 0.3498], ["N", 0.0, 0.8333, 0.3498], ["N", 1.0, 0.3333, 0.3498], ["H", 0.3333, 1.0, 0.3289], ["H", 0.1667, 0.1667, 0.3289], ["H", 0.3333, 0.5, 0.3289], ["H", 0.5, 0.8333, 0.3289], ["H", 0.6667, 0.6667, 0.3289], ["H", 0.6667, 0.1667, 0.3289], ["H", 0.8333, 0.5, 0.3289], ["H", 0.0, 0.8333, 0.3289], ["H", 1.0, 0.3333, 0.3289], ["Ga", 0.003, 0.5004, 0.9991], ["Ga", 0.1651, 0.8297, 0.999], ["Ga", 0.003, 0.9998, 0.9984], ["Ga", 0.1685, 0.3342, 0.9987], ["Ga", 0.3343, 0.6682, 0.0004], ["Ga", 0.3322, 0.1654, 0.0007], ["Ga", 0.502, 0.505, 0.9993], ["Ga", 0.6657, 0.8383, 0.9987], ["Ga", 0.5007, 0.004, 0.9985], ["Ga", 0.669, 0.3363, 0.0083], ["Ga", 0.8335, 0.6714, 0.0005], ["Ga", 0.8386, 0.169, 0.9993], ["N", 0.1667, 0.666, 0.0134], ["N", 0.3332, 0.9987, 0.0128], ["N", 0.1671, 0.1682, 0.013], ["N", 0.3346, 0.5002, 0.0128], ["N", 0.5004, 0.838, 0.0129], ["N", 0.5006, 0.336, 0.0134], ["N", 0.6663, 0.671, 0.0131], ["N", 0.8358, 0.001, 0.0122], ["N", 0.67, 0.1685, 0.0131], ["N", 0.837, 0.504, 0.0133], ["N", 0.0016, 0.835, 0.0132], ["N", 0.0025, 0.3351, 0.013], ["Ga", 0.167, 0.6671, 0.0531], ["Ga", 0.333, 0.9988, 0.0528], ["Ga", 0.1657, 0.1668, 0.0529], ["Ga", 0.3328, 0.4997, 0.0529], ["Ga", 0.5002, 0.8337, 0.0528], ["Ga", 0.4977, 0.3338, 0.0541], ["Ga", 0.6664, 0.6678, 0.053], ["Ga", 0.8339, 0.9995, 0.0525], ["Ga", 0.667, 0.1641, 0.0539], ["Ga", 0.8367, 0.5031, 0.054], ["Ga", 0.001, 0.8346, 0.053], ["Ga", 0.0008, 0.3338, 0.0528], ["N", 0.0, 0.5, 0.0665], ["N", 0.1667, 0.8333, 0.0665], ["N", 0.0, 0.0, 0.0665], ["N", 0.1667, 0.3333, 0.0665], ["N", 0.3333, 0.6667, 0.0665], ["N", 0.3333, 0.1667, 0.0665], ["N", 0.5, 0.5, 0.0665], ["N", 0.6667, 0.8333, 0.0665], ["N", 0.5, 0.0, 0.0665], ["N", 0.6667, 0.3333, 0.0665], ["N", 0.8333, 0.6667, 0.0665], ["N", 0.8333, 0.1667, 0.0665], ["Ga", 0.0, 0.5, 0.1067], ["Ga", 0.1667, 0.8333, 0.1067], ["Ga", 0.0, 0.0, 0.1067], ["Ga", 0.1667, 0.3333, 0.1067], ["Ga", 0.3333, 0.6667, 0.1067], ["Ga", 0.3333, 0.1667, 0.1067], ["Ga", 0.5, 0.5, 0.1067], ["Ga", 0.6667, 0.8333, 0.1067], ["Ga", 0.5, 0.0, 0.1067], ["Ga", 0.6667, 0.3333, 0.1067], ["Ga", 0.8333, 0.6667, 0.1067], ["Ga", 0.8333, 0.1667, 0.1067], ["N", 0.1667, 0.6667, 0.1199], ["N", 0.3333, 1.0, 0.1199], ["N", 0.1667, 0.1667, 0.1199], ["N", 0.3333, 0.5, 0.1199], ["N", 0.5, 0.8333, 0.1199], ["N", 0.5, 0.3333, 0.1199], ["N", 0.6667, 0.6667, 0.1199], ["N", 0.8333, 1.0, 0.1199], ["N", 0.6667, 0.1667, 0.1199], ["N", 0.8333, 0.5, 0.1199], ["N", 0.0, 0.8333, 0.1199], ["N", 1.0, 0.3333, 0.1199], ["Ga", 0.1667, 0.6667, 0.1601], ["Ga", 0.3333, 1.0, 0.1601], ["Ga", 0.1667, 0.1667, 0.1601], ["Ga", 0.3333, 0.5, 0.1601], ["Ga", 0.5, 0.8333, 0.1601], ["Ga", 0.5, 0.3333, 0.1601], ["Ga", 0.6667, 0.6667, 0.1601], ["Ga", 0.8333, 1.0, 0.1601], ["Ga", 0.6667, 0.1667, 0.1601], ["Ga", 0.8333, 0.5, 0.1601], ["Ga", 0.0, 0.8333, 0.1601], ["Ga", 1.0, 0.3333, 0.1601], ["N", 0.0, 0.5, 0.1732], ["N", 0.1667, 0.8333, 0.1732], ["N", 0.0, 0.0, 0.1732], ["N", 0.1667, 0.3333, 0.1732], ["N", 0.3333, 0.6667, 0.1732], ["N", 0.3333, 0.1667, 0.1732], ["N", 0.5, 0.5, 0.1732], ["N", 0.6667, 0.8333, 0.1732], ["N", 0.5, 0.0, 0.1732], ["N", 0.6667, 0.3333, 0.1732], ["N", 0.8333, 0.6667, 0.1732], ["N", 0.8333, 0.1667, 0.1732], ["Ga", 0.0, 0.5, 0.2134], ["Ga", 0.1667, 0.8333, 0.2134], ["Ga", 0.0, 0.0, 0.2134], ["Ga", 0.1667, 0.3333, 0.2134], ["Ga", 0.3333, 0.6667, 0.2134], ["Ga", 0.3333, 0.1667, 0.2134], ["Ga", 0.5, 0.5, 0.2134], ["Ga", 0.6667, 0.8333, 0.2134], ["Ga", 0.5, 0.0, 0.2134], ["Ga", 0.6667, 0.3333, 0.2134], ["Ga", 0.8333, 0.6667, 0.2134], ["Ga", 0.8333, 0.1667, 0.2134], ["N", 0.1667, 0.6667, 0.2266], ["N", 0.3333, 1.0, 0.2266], ["N", 0.1667, 0.1667, 0.2266], ["N", 0.3333, 0.5, 0.2266], ["N", 0.5, 0.8333, 0.2266], ["N", 0.5, 0.3333, 0.2266], ["N", 0.6667, 0.6667, 0.2266], ["N", 0.8333, 1.0, 0.2266], ["N", 0.6667, 0.1667, 0.2266], ["N", 0.8333, 0.5, 0.2266], ["N", 0.0, 0.8333, 0.2266], ["N", 1.0, 0.3333, 0.2266], ["H", 0.3333, 1.0, 0.2475], ["H", 0.1667, 0.1667, 0.2475], ["H", 0.3333, 0.5, 0.2475], ["H", 0.5, 0.8333, 0.2475], ["H", 0.6667, 0.6667, 0.2475], ["H", 0.6667, 0.1667, 0.2475], ["H", 0.8333, 0.5, 0.2475], ["H", 0.0, 0.8333, 0.2475], ["H", 1.0, 0.3333, 0.2475], ["O", 0.6596, 0.8303, 0.7968], ["Y", 0.2824, 0.5577, 0.8188], ["Y", 0.9688, 0.1034, 0.6387], ["O", 0.5234, 0.0278, 0.9611], ["Y", 0.3603, 0.059, 0.6408], ["O", 0.0016, 0.9243, 0.7994], ["O", 0.5165, 0.5046, 0.9616], ["O", 0.566, 0.7433, 0.6703], ["O", 0.2051, 0.8703, 0.6156], ["O", 0.8479, 0.164, 0.9028], ["O", 0.6216, 0.0502, 0.848], ["O", 0.1874, 0.5948, 0.7219], ["O", 0.185, 0.9514, 0.6737], ["O", 0.5026, 0.8062, 0.7341], ["O", 0.3345, 0.1917, 0.6129], ["O", 0.8312, 0.9107, 0.8578], ["Y", 0.6715, 0.6834, 0.9379], ["O", 0.1585, 0.3592, 0.9015], ["Y", 0.9931, 0.3578, 0.8783], ["O", 0.6583, 0.5689, 0.8383], ["Y", 0.381, 0.1131, 0.7581], ["O", 0.3503, 0.7817, 0.6797], ["O", 0.3327, 0.4144, 0.8464], ["Y", 0.1737, 0.5122, 0.9369], ["Y", 0.7, 0.1696, 0.6368], ["Y", 0.6961, 0.9718, 0.8793], ["O", 0.4452, 0.7153, 0.8435], ["Y", 0.2556, 0.3421, 0.7555], ["Y", 0.4802, 0.3299, 0.9356], ["O", 0.5132, 0.5178, 0.6137], ["O", 0.6775, 0.5171, 0.6673], ["Y", 0.1944, 0.9367, 0.821], ["O", 0.0811, 0.0686, 0.9039], ["O", 0.29, 0.134, 0.8452], ["Y", 0.003, 0.162, 0.936], ["O", 0.3074, 0.9061, 0.7319], ["Y", 0.519, 0.997, 0.7076], ["O", 0.0028, 0.5191, 0.9019], ["Y", 0.8295, 0.489, 0.6432], ["O", 0.387, 0.2455, 0.6697], ["Y", 0.2993, 0.7292, 0.7563], ["O", 0.3056, 0.6782, 0.9048], ["O", 0.0228, 0.0086, 0.9605], ["Y", 0.4199, 0.6, 0.8805], ["Y", 0.3851, 0.6065, 0.6995], ["O", 0.4913, 0.4602, 0.8991], ["Y", 0.7424, 0.8455, 0.6989], ["O", 0.2802, 0.4765, 0.6655], ["Y", 0.3469, 0.3644, 0.6372], ["O", 0.8872, 0.3222, 0.6645], ["O", 0.8254, 0.6673, 0.9632], ["Y", 0.4671, 0.3497, 0.8252], ["O", 0.3347, 0.3612, 0.7157], ["O", 0.527, 0.2019, 0.723], ["O", 0.3246, 0.8941, 0.8503], ["O", 0.161, 0.3353, 0.9607], ["Y", 0.9377, 0.2432, 0.7046], ["O", 0.0458, 0.1628, 0.682], ["O", 0.3329, 0.6667, 0.9628], ["O", 0.1204, 0.5151, 0.8489], ["Y", 0.5442, 0.3969, 0.7012], ["Y", 0.6855, 0.488, 0.8794], ["O", 0.2692, 0.7278, 0.8], ["Y", 0.1649, 0.7099, 0.8734], ["O", 0.5304, 0.0501, 0.6652], ["O", 0.0016, 0.5024, 0.9614], ["O", 0.6703, 0.321, 0.616], ["O", 0.8363, 0.136, 0.6123], ["Y", 0.4877, 0.9002, 0.8184], ["O", 0.0183, 0.9866, 0.6129], ["Y", 0.7969, 0.7872, 0.8228], ["O", 0.5829, 0.6069, 0.7181], ["Y", 0.4725, 0.8374, 0.9358], ["O", 0.181, 0.0942, 0.7439], ["O", 0.15, 0.8165, 0.9615], ["O", 0.1162, 0.8207, 0.9063], ["O", 0.6432, 0.8327, 0.6148], ["Y", 0.4634, 0.09, 0.8716], ["Y", 0.6976, 0.1824, 0.9335], ["Y", 0.6755, 0.6846, 0.6389], ["O", 0.5922, 0.7738, 0.9046], ["O", 0.9765, 0.484, 0.6122], ["Y", 0.2103, 0.1361, 0.6983], ["O", 0.3438, 0.1691, 0.9635], ["Y", 0.466, 0.8222, 0.6394], ["O", 0.3592, 0.5599, 0.7723], ["Y", 0.1691, 0.7577, 0.6969], ["O", 0.8171, 0.6792, 0.9054], ["O", 0.1432, 0.3171, 0.6173], ["Y", 0.2602, 0.2422, 0.8806], ["Y", 0.1292, 0.5041, 0.6411], ["O", 0.6486, 0.8361, 0.9609], ["O", 0.8432, 0.6639, 0.616], ["O", 0.7459, 0.0491, 0.7038], ["Y", 0.9671, 0.647, 0.9356], ["O", 0.3624, 0.1559, 0.9057], ["O", 0.3946, 0.2978, 0.7816], ["Y", 0.0267, 0.8284, 0.6403], ["O", 0.0255, 0.7808, 0.849], ["O", 0.8443, 0.174, 0.9617], ["Y", 0.5959, 0.7113, 0.7583], ["O", 0.5047, 0.0086, 0.6136], ["Y", 0.9731, 0.0152, 0.7627], ["Y", 0.9686, 0.8651, 0.8831], ["O", 0.3944, 0.0136, 0.7945], ["O", 0.8661, 0.8714, 0.6618], ["O", 0.8147, 0.8483, 0.741], ["O", 0.5808, 0.3002, 0.8558], ["O", 0.6797, 0.3635, 0.9213], ["O", 0.3077, 0.6517, 0.6154], ["Y", 0.1967, 0.9996, 0.9367], ["O", 0.0235, 0.229, 0.7469], ["O", 0.5523, 0.0173, 0.9053], ["O", 0.0329, 0.6431, 0.6621]]}, "definitions": "The barrier for holes is the channel's valence edge less the insulator's, and that for electrons is the insulator's conduction edge less the channel's. By our own rule, the glass's valence edge passes over one filled level for every 20 anions, which in oxides usually puts it 0.2 to 0.7 eV under the highest, and with nitrogen can put it further. Its conduction edge passes over up to as many empty levels that are spread over fewer than ten atoms.", "notes_on_the_results": {"known_limit": "Against 12 measured cases on GaN and SiC, ten of this method's conduction edges were within about 0.8 eV, as often high as low. MgO's was about 3 eV too low, and that of an oxide of Al and Ti 1.5 eV too high. So a change in the barrier for electrons between insulators was no better than predicting none. "}, "run_times": ["r²SCAN and HSE06 on the channel's crystal (4 atoms): 11 s on 16 vCPUs (Intel Xeon).", "melt, quench and vibrations of the glass with PET-MAD, 6 runs (100 atoms): 794 to 1,457 s each on 4 vCPUs (AMD EPYC, Intel Xeon).", "r²SCAN relaxation of the glass in the DFT code, 6 runs (100 atoms): 71 to 793 s each on 16 vCPUs (AMD EPYC, Intel Xeon).", "levels of the glass in the DFT code, once with HSE06 and twice with dielectric-dependent PBE0, 6 runs (100 atoms): 268 to 374 s each on 16 vCPUs (AMD EPYC, Intel Xeon).", "melt and quench of the insulator on the channel with PET-MAD, 10 runs (282 atoms): 665 to 1,709 s each on 16 vCPUs (AMD EPYC, Intel Xeon).", "r²SCAN relaxation of the stack in the DFT code, 10 runs (372 atoms): 448 to 939 s each on 16 vCPUs (AMD EPYC, Intel Xeon)."]}